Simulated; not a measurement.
{"formula": "Y2Ir5InSi2", "space_group": "P4/mbm", "property": "Bader charges", "method": {"name": "r²SCAN, with Bader's analysis of the density", "program": "our DFT code", "known_error": "In our tests on over 100 crystals, our DFT code's and VASP's mean charges of an element differed by 0.01 e in the median, and by about 0.3 e at most, in perchlorates, where our DFT code's match a calculation with all the electrons."}, "notes": ["Sites are numbered by element in the order of the structure's list, and are given only where an element's atoms differ by 0.05 e or more.", "A Bader charge is not an oxidation state: in a salt it's usually smaller, and in an alloy it also counts how the atoms share the space.", "Our own script averages the atoms' charges, and gives any maximum of the density on a bond between two like atoms of a non-metal or metalloid to those atoms.", "Electrons between the atoms, as in an electride, count as an atom's unless the density has a maximum there.", "The values leave out spin–orbit coupling."], "values": {"mean_charges_e": {"Y": 1.81, "Ir": -1.33, "In": 0.67, "Si": 1.19}, "charges_of_unlike_sites_e": {"Ir1": -1.4, "Ir2": -1.32}, "mean_basin_volumes_Å3": {"Y": 13.3, "Ir": 21.5, "In": 15.9, "Si": 8.7}}, "structure": {"cell": {"a": 9.736, "c": 3.536}, "sites": [["Y", "4g", 0.1762, 0.6762, 0], ["Ir", "2c", 0, 0.5, 0.5], ["Ir", "8j", 0.0687, 0.2181, 0.5], ["In", "2a", 0, 0, 0], ["Si", "4g", 0.378, 0.878, 0]], "relaxed_in": "r²SCAN", "starting_structure": "a calculated one from the Alexandria database"}, "ground_state": {"method": "r²SCAN", "program": "our DFT code", "energy_above_hull_meV_per_atom": 52, "magnetic_order": "none"}, "run_times": {"this_property": ["Our DFT code, r²SCAN single point with Bader charges (20 atoms, 252 k-points): 32 s on 16 vCPUs (Intel Xeon)."]}}